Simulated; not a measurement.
{"title": "the first reaction of F₂ near the Si–Si back bond of (*Si)₂SiF₂, on Si(111), with one F on each top Si atom (after 1 F₂)", "sort": "an etchant's first reaction at a bond", "process": "chemical etching, by neutral molecules or atoms in a vacuum, with no ions, light or solvent", "equation": "the surface + F₂(g) → F (on a further Si47) + F (on its neighbour Si37 and the site's own Si46), with the surface's Si37–Si46 (the named bond) parted", "notation": "A star marks an atom that is bound to the rest of the solid, a dot a dangling bond, and (g) one molecule or atom in the gas.", "surface": "Si(111), with one F on each top Si atom. The surface had already been through (*Si)₃SiF + F₂(g) → (*Si)₂SiF₂ + *SiF. Each earlier step gave the lowest such product that a search found, whatever its barrier.", "molecules": ["F₂, fluorine"], "method": {"slab": "The slab was cut from the bulk crystal, with 3 bilayers and an H-capped back. The lowest bilayer and its H are held. For this record DFT relaxed all but the 27 held atoms of the slab's 74 (Si₅₄H₉F₁₁), in a periodic cell of 11.53 by 11.53 Å at 120° (1.15 nm²) that is 25 Å high.", "dft": "Plane-wave PAW DFT, with a cutoff of 570 eV (around which the plane waves fade out), a 2×2 mesh of k-points shifted from Γ by 0.5 and 0.5 of a step, Gaussian smearing of 0.01 eV and a dipole correction. Each gas is one molecule in a box, at the same cutoff. Structures were converged on r²SCAN+rVV10's own forces, to 0.03 eV/Å unless a doubt says otherwise, by our optimiser, in which a learned potential only chooses the next point. Each energy is then a single point with a search for lower electronic states, magnetic ones included. The values in HSE06-D3(BJ), rev-vdW-DF2 and RPBE are such single points on r²SCAN+rVV10's structures, and not those methods' own minima or saddles. RPBE has no dispersion term, so can put a state that dispersion binds, as it does a large adsorbed molecule, far too high.", "search": "Paths were searched with the potential PET-MAD (PET-MAD-S 1.6, learned from r²SCAN without spin), with D3(BJ) added. From 5 choices of reacting atoms it relaxed 112 poses with the bonds half made, tried to climb from 20 of them to saddles, and drove the bonds from 10 other starts, and found 10 paths, repeats included. The choices were of these sorts: end on; side on. 4 of the lowest paths were then tried in DFT. Each saddle has a negative curvature in DFT, and was followed down on both sides. A lower path, or another reaction altogether, may exist. Any barrier between the gas and the path's start wasn't searched for in DFT. Beside those counts, a second search from 40 new starts, with another learned potential, offered DFT no further path. Paths that begin after some other reaction were refused. That was so for 1 of the first search's tries, so another reaction may come first. ", "zero_point_terms": "They are harmonic, from the vibrations of 16 atoms at and around the reacting bonds, with all the others held.", "warnings": "The optimiser's points go through the program's interface for dynamics, which can warn of a trajectory's energy whenever the search jumps to an unrelated structure. A real change of electronic state at a given structure shows against its single point, and is then listed as a doubt."}, "known_errors": ["Where 17 saddles from the same search were set against experiments, mostly for small molecules on silicon and metals, r²SCAN+rVV10's energy from the gas was off by 0.38 eV on average (70% of their mean size), and too low in 16. Against seven measured activation energies of eliminations from silanes, halodisilanes and germanes in the gas, r²SCAN+rVV10 with zero-point terms was off by 0.18 eV on average (8%), and missed our mark on the changes between like reactions (0.28 eV off, or about 100% of their mean size). On those molecules ωB97M-V (7%) and CCSD(T) (5%) met our marks. The highest step of one atom's removal didn't predict the measured activation energies of eight whole etches of Si and SiO₂, and missed our mark. Three of those, all by halogens or their atoms, had a stage for which no path to a stable product was found, and the other five were off by 0.8 eV on average (about 80%).", "In a random 44 steps with a whole barrier, a harder search from another seed moved that by a mean 0.04 eV (3%), and lowered no highest saddle by over 0.05 eV, but in two it found only a barrier 0.3 or 0.5 eV (5 or 48%) higher. Of eight with a partial or stray path, it lowered one by 1.05 eV (75% of those barriers' mean). Of 11 with no barrier, it gave a saddle in one. ", "Energies are electronic ones, extrapolated to no smearing, with no zero-point, thermal or entropy terms and no spin–orbit coupling. They hold for this slab and coverage, and the slab's size wasn't varied for this case.", "A surface that earlier steps prepared may not be in its lowest form. ", "Only this bond was searched, so the etchant may react more easily at another. "], "doubts": ["The full, ordered layer is an idealised ending.", "In the surface before the step F74 lies 1.7 Å under Si46, where it may not get directly from the gas.", "Some of these results are doubtful; see the notes after them."], "reacting_bonds": {"mechanism_searched": "A search for the cleavage of just this bond found no path from the whole etchant and surface. So this one asked only for one F–F bond's parting beside it, and the equation tells what followed.", "bonds_to_break": ["F75–F76"], "other_pairs_that_may_bond_or_part": ["Si37–Si46", "Si37–F75", "Si46–F74", "Si46–F75", "Si47–F76"]}, "outcome": "One saddle was found on the path. ", "values": [{"quantity": "barrier", "definition": "The energy of the saddle less that of the path's start.", "eV": {"r²SCAN+rVV10": 0.15, "HSE06-D3(BJ)": 0.3, "rev-vdW-DF2": 0.14, "RPBE": 0.3}, "agreement": "The slab's 3 methods with dispersion span 0.16 eV, or 107% of r²SCAN+rVV10's value.", "zero_point_term_to_add_eV": {"r²SCAN+rVV10": -0.02}}, {"quantity": "saddle's energy from the gas", "definition": "The energy of the saddle less that of the reactants apart. It's negative where the saddle lies below the gas's level.", "eV": {"r²SCAN+rVV10": 0.02, "HSE06-D3(BJ)": 0.26, "rev-vdW-DF2": 0.07, "RPBE": 0.38}, "agreement": "The slab's 3 methods with dispersion agree on the sign, and span 0.24 eV.", "zero_point_term_to_add_eV": {"r²SCAN+rVV10": 0.0}}, {"quantity": "reverse barrier", "definition": "The energy of the saddle less that of the path's end.", "eV": {"r²SCAN+rVV10": 6.53, "HSE06-D3(BJ)": 6.35, "rev-vdW-DF2": 6.18, "RPBE": 5.73}, "agreement": "The slab's 3 methods with dispersion span 0.35 eV, or 5% of r²SCAN+rVV10's value.", "zero_point_term_to_add_eV": {"r²SCAN+rVV10": -0.06}}, {"quantity": "largest rise", "definition": "Each method's own largest rise from one state to a later one, between the reactants and the products, among the states that it calculated. In r²SCAN+rVV10 it's from the path's start to the saddle.", "eV": {"r²SCAN+rVV10": 0.15, "HSE06-D3(BJ)": 0.3, "rev-vdW-DF2": 0.14, "RPBE": 0.38}, "agreement": "The slab's 3 methods with dispersion span 0.16 eV, or 107% of r²SCAN+rVV10's value.", "zero_point_term_to_add_eV": {"r²SCAN+rVV10": -0.02}}, {"quantity": "adsorption energy", "definition": "The energy of the path's start less that of the reactants apart. It's negative where the gas binds, before it reacts. Only places near the reacting sites were searched.", "eV": {"r²SCAN+rVV10": -0.13, "HSE06-D3(BJ)": -0.04, "rev-vdW-DF2": -0.08, "RPBE": 0.08}, "agreement": "The slab's 3 methods with dispersion agree on the sign, and span 0.09 eV, or 69% of r²SCAN+rVV10's value. RPBE, without dispersion, has the opposite sign to r²SCAN+rVV10.", "zero_point_term_to_add_eV": {"r²SCAN+rVV10": 0.02}}, {"quantity": "reaction energy", "definition": "The energy of the path's end less that of the reactants apart. It's negative where the step releases energy. The product is the minimum in which this path ends, and may not be the lowest.", "eV": {"r²SCAN+rVV10": -6.5, "HSE06-D3(BJ)": -6.1, "rev-vdW-DF2": -6.12, "RPBE": -5.34}, "agreement": "The slab's 3 methods with dispersion agree on the sign, and span 0.40 eV, or 6% of r²SCAN+rVV10's value. RPBE, without dispersion, has the same sign as r²SCAN+rVV10.", "zero_point_term_to_add_eV": {"r²SCAN+rVV10": 0.05}}], "rate_constants": {"about": "log₁₀ of rates in s⁻¹ over one saddle at one site, by harmonic transition-state theory. Each takes its method's energies, and r²SCAN+rVV10's quantum vibrations of the atoms that the zero-point terms cover, with those under 50 cm⁻¹ raised to that. The spread is that of the methods with dispersion. It isn't the whole error, since tunnelling, other paths, anharmonic motion and the other atoms' entropy are left out. None is given where a barrier is too low for the theory, or from a molecule that the method binds by under 3kT. They haven't been checked against measurements, and aren't rates of growth or etching.", "tables": [{"of": "From the gas over the saddle. It's for a free site and an ideal gas at 1 Torr, and holds while adsorbed molecules mostly desorb again. None is given where they would mostly fill the site.", "rates": [{"celsius": 25, "log10_per_second": {"r²SCAN+rVV10": 2.5, "HSE06-D3(BJ)": -1.5, "rev-vdW-DF2": 1.8, "RPBE": -3.6}, "spread_in_decades": 4.0}, {"celsius": 250, "log10_per_second": {"r²SCAN+rVV10": 2.9, "HSE06-D3(BJ)": 0.7, "rev-vdW-DF2": 2.5, "RPBE": -0.5}, "spread_in_decades": 2.2}, {"celsius": 600, "log10_per_second": {"r²SCAN+rVV10": 3.3, "HSE06-D3(BJ)": 2.0, "rev-vdW-DF2": 3.1, "RPBE": 1.2}, "spread_in_decades": 1.3}]}, {"of": "From the path's start over the saddle. The molecule can desorb instead, so this doesn't rank gases by how readily they react.", "rates": [{"celsius": 25, "log10_per_second": {"r²SCAN+rVV10": 9.8, "HSE06-D3(BJ)": null, "rev-vdW-DF2": null, "RPBE": null}}]}, {"of": "Backwards from the path's end over the saddle.", "rates": [{"celsius": 25, "log10_per_second": {"r²SCAN+rVV10": -96.1, "HSE06-D3(BJ)": -93.1, "rev-vdW-DF2": -90.3, "RPBE": -82.6}, "spread_in_decades": 5.8}, {"celsius": 250, "log10_per_second": {"r²SCAN+rVV10": -48.8, "HSE06-D3(BJ)": -47.1, "rev-vdW-DF2": -45.5, "RPBE": -41.1}, "spread_in_decades": 3.3}, {"celsius": 600, "log10_per_second": {"r²SCAN+rVV10": -23.6, "HSE06-D3(BJ)": -22.6, "rev-vdW-DF2": -21.6, "RPBE": -19.0}, "spread_in_decades": 2.0}]}]}, "states": {"about": "All of these are r²SCAN+rVV10's, unless a key names another method. An atom's number is its place in the cell, and a bonded neighbour is any atom within about 1.3 times the sum of the covalent radii, which at a saddle can be a mere contact. Energies count from the surface before the step, with any arriving gas far away. An imaginary wavenumber is from DFT's curvature along a direction that the optimiser's model gave, so its size is a lower limit. Bader's charges are left out where their basins were doubtful, and on a slab with covalent bonds between like atoms, where their signs can mislead. Löwdin's are on another scale, and are too positive by the electrons that their orbitals miss, as their mean shows. A slab's gap and edges are those of the whole thin slab at its k-points, surface states and underside included, so they aren't the material's own. Those points omit Γ, so they can overstate even the slab's gap, and serve only to compare states. Where a molecule has no bound empty level, its LUMO is a state of its box. The dipole is the whole cell's, and is positive where its positive end is on top.", "in_order": [{"state": "the surface before the step", "is": "a minimum", "lengths_Å": {"Si37–Si46": 2.36, "Si46–F74": 2.25}, "bonded_neighbours_Å": {"Si37": "Si49 2.33, Si50 2.34, Si46 2.36, Si31 2.40", "Si46": "F64 1.60, F73 1.60, F74 2.25, Si37 2.36, Si45 2.36", "Si47": "F65 1.60, Si43 2.32, Si44 2.34, Si38 2.34", "F74": "Si43 1.66, Si46 2.25"}, "loewdin_charges_e": {"Si37": -0.13, "Si46": 1.27, "Si47": 0.71, "F74": -0.47, "mean of all atoms": 0.05}, "gap_eV": {"r²SCAN+rVV10": 1.25, "HSE06-D3(BJ)": 1.7}, "band_edges_from_the_vacuum_eV": {"r²SCAN+rVV10": {"highest_filled": -6.83, "lowest_empty": -5.57}, "HSE06-D3(BJ)": {"highest_filled": -7.22, "lowest_empty": -5.52}}, "dipole_e_Å": -1.23}, {"state": "the arriving gas", "is": "a molecule of F₂", "lengths_Å": {"F75–F76": 1.4}, "bonded_neighbours_Å": {"F75": "F76 1.40", "F76": "F75 1.40"}, "loewdin_charges_e": {"F75": 0.02, "F76": 0.02, "mean of all atoms": 0.02}, "homo_lumo_gap_eV": {"r²SCAN+rVV10": 4.73, "HSE06-D3(BJ)": 7.19}}, {"state": "the path's start", "is": "a minimum", "energy_eV": -0.13, "lengths_Å": {"F75–F76": 1.4, "Si37–Si46": 2.36, "Si37–F75": 3.88, "Si46–F74": 2.25, "Si46–F75": 3.56, "Si47–F76": 6.45}, "bonded_neighbours_Å": {"Si37": "Si49 2.33, Si50 2.34, Si46 2.36, Si31 2.41", "Si46": "F64 1.60, F73 1.60, F74 2.25, Si45 2.35, Si37 2.36", "Si47": "F65 1.60, Si43 2.31, Si44 2.34, Si38 2.34", "F74": "Si43 1.65, Si46 2.25", "F75": "F76 1.40", "F76": "F75 1.40"}, "loewdin_charges_e": {"Si37": -0.12, "Si46": 1.27, "Si47": 0.71, "F74": -0.47, "F75": 0.01, "F76": 0.02, "mean of all atoms": 0.05}, "gap_eV": {"r²SCAN+rVV10": 1.25, "HSE06-D3(BJ)": 1.7}, "dipole_e_Å": -1.22}, {"state": "the saddle", "is": "a saddle", "energy_eV": 0.02, "lengths_Å": {"F75–F76": 1.43, "Si37–Si46": 2.39, "Si37–F75": 2.89, "Si46–F74": 2.29, "Si46–F75": 2.69, "Si47–F76": 5.52}, "imaginary_wavenumber_per_cm": 80, "bonded_neighbours_Å": {"Si37": "Si49 2.34, Si50 2.37, Si46 2.39, Si31 2.45", "Si46": "F64 1.60, F73 1.60, F74 2.29, Si45 2.35, Si37 2.39", "Si47": "F65 1.60, Si43 2.31, Si38 2.34, Si44 2.34", "F74": "Si43 1.65, Si46 2.29", "F75": "F76 1.43", "F76": "F75 1.43"}, "loewdin_charges_e": {"Si37": -0.1, "Si46": 1.27, "Si47": 0.71, "F74": -0.47, "F75": -0.02, "F76": 0.01, "mean of all atoms": 0.05}, "gap_eV": {"r²SCAN+rVV10": 0.53, "HSE06-D3(BJ)": 1.48}, "dipole_e_Å": -1.23}, {"state": "the path's end", "is": "a minimum", "energy_eV": -6.5, "lengths_Å": {"F75–F76": 2.6, "Si37–Si46": 3.42, "Si37–F75": 1.95, "Si46–F74": 2.4, "Si46–F75": 1.68, "Si47–F76": 1.64}, "bonded_neighbours_Å": {"Si37": "F75 1.95, Si49 2.33, Si50 2.33, Si31 2.38", "Si46": "F64 1.57, F73 1.57, F75 1.68, Si45 2.32", "Si47": "F65 1.61, F76 1.64, Si43 2.31, Si38 2.36, Si44 2.62", "F74": "Si43 1.68", "F75": "Si46 1.68, Si37 1.95", "F76": "Si47 1.64"}, "loewdin_charges_e": {"Si37": 0.37, "Si46": 1.65, "Si47": 1.09, "F74": -0.49, "F75": -0.4, "F76": -0.5, "mean of all atoms": 0.05}, "gap_eV": {"r²SCAN+rVV10": 1.36, "HSE06-D3(BJ)": 1.79}, "dipole_e_Å": -1.24}]}, "structures": {"about": "Positions in Å of the reacting groups and the atoms that hold them, with the vacuum along +z. The minima and saddles are r²SCAN+rVV10's. The slab is periodic in its plane, so two bonded atoms may be printed a cell apart.", "the path's start": "Si31 5.75 5.52 11.52; Si37 5.93 5.48 13.92; Si38 3.94 8.82 13.76; Si43 1.80 5.62 13.55; Si44 0.10 8.78 13.72; Si45 3.99 2.11 13.90; Si46 4.51 4.04 15.13; Si47 2.02 7.71 14.51; Si49 7.90 4.39 14.56; Si50 5.86 7.73 14.57; F64 5.41 3.49 16.33; F65 1.98 7.67 16.11; F73 3.29 4.74 15.91; F74 3.23 4.80 13.44; F75 5.92 5.95 17.78; F76 6.05 4.91 18.70", "the saddle": "Si31 5.74 5.53 11.58; Si37 5.91 5.51 14.02; Si38 3.93 8.83 13.75; Si43 1.80 5.61 13.55; Si44 0.11 8.75 13.70; Si45 4.01 2.08 13.86; Si46 4.49 3.96 15.17; Si47 2.04 7.70 14.51; Si49 7.87 4.38 14.59; Si50 5.88 7.81 14.58; F64 5.37 3.31 16.33; F65 2.00 7.67 16.10; F73 3.21 4.55 15.93; F74 3.23 4.77 13.45; F75 5.44 5.83 16.86; F76 5.54 5.72 18.29", "the path's end": "Si31 5.72 5.53 11.46; Si37 6.08 5.66 13.80; Si38 3.89 8.85 13.82; Si43 1.86 5.63 13.66; Si44 0.30 8.54 13.68; Si45 4.04 1.91 13.87; Si46 4.08 3.50 15.56; Si47 2.34 7.49 14.95; Si49 7.85 4.33 14.52; Si50 5.88 7.85 14.56; F64 4.86 3.00 16.82; F65 1.38 7.96 16.15; F73 2.71 4.04 16.09; F74 3.21 4.61 13.63; F75 5.00 4.86 15.22; F76 3.46 6.83 15.94"}, "notes_on_the_results": {"doubts": ["Another proposed path, which might be lower, came to nothing in DFT. The etchant had already reacted where the path began."]}, "run_times": ["search for the lowest product with the learned potential PET-MAD and D3(BJ), 2 runs (74 to 76 atoms): 216 to 275 s each on 16 vCPUs (AMD EPYC).", "r²SCAN+rVV10 relaxation, with the learned potential PET-MAD choosing the steps, 12 runs (72 to 76 atoms): 29 to 71 s each on 16 vCPUs (AMD EPYC, Intel Xeon).", "r²SCAN+rVV10 single point, with a search for lower electronic states, 19 runs (72 to 76 atoms): 42 to 203 s each on 16 vCPUs (AMD EPYC, Intel Xeon).", "r²SCAN+rVV10 relaxation of a molecule in the DFT code, with the learned potential PET-MAD choosing the steps (2 atoms): 16 s on 8 vCPUs (AMD EPYC).", "r²SCAN+rVV10 single point of a molecule in the DFT code, with a search for lower electronic states (2 atoms): 18 s on 8 vCPUs (AMD EPYC).", "relaxations with the learned potential PET-MAD and D3(BJ) (74 atoms): 139 s on 8 vCPUs (AMD EPYC).", "search for the step's paths with the learned potential PET-MAD and D3(BJ), 2 runs (76 atoms): 1,155 to 4,259 s each on 16 vCPUs (AMD EPYC, Intel Xeon).", "starts for a second search with the learned potential PET-MAD and D3(BJ), 2 runs (76 atoms): 165 to 232 s each on 8 vCPUs (AMD EPYC, Intel Xeon).", "searches for saddles and their ends with a learned potential, and not DFT, 2 runs (76 atoms): 145 to 152 s each on one shared H100.", "rev-vdW-DF2 single point of a molecule in the DFT code, with a search for lower electronic states (2 atoms): 8 s on 8 vCPUs (AMD EPYC).", "RPBE single point of a molecule in the DFT code, with a search for lower electronic states (2 atoms): 5 s on 8 vCPUs (AMD EPYC).", "HSE06-D3(BJ) single point of a molecule in the DFT code, with a search for lower electronic states (2 atoms): 14 s on 8 vCPUs (AMD EPYC).", "ωB97M-V single point of a molecule in the DFT code, with a search for lower electronic states (2 atoms): 33 s on 8 vCPUs (AMD EPYC).", "rev-vdW-DF2 single point, with a search for lower electronic states, 4 runs (74 to 76 atoms): 28 to 154 s each on 16 vCPUs (AMD EPYC, Intel Xeon).", "RPBE single point, with a search for lower electronic states, 4 runs (74 to 76 atoms): 25 to 35 s each on 16 vCPUs (AMD EPYC).", "HSE06-D3(BJ) single point, with a search for lower electronic states, 3 runs (74 to 76 atoms): 14 to 18 s each on one H200.", "ωB97M-V single point, with a search for lower electronic states (74 atoms): 37 s on one H100.", "ωB97M-V single point, with a search for lower electronic states (76 atoms): 36 s on one H200.", "r²SCAN+rVV10 force constants by finite differences in the DFT code, 10 runs (74 to 76 atoms): 195 to 1,258 s each on 16 vCPUs (AMD EPYC, Intel Xeon).", "r²SCAN+rVV10 force constants by finite differences in the DFT code (2 atoms): 20 s on 8 vCPUs (AMD EPYC).", "r²SCAN+rVV10 search for saddles and their ends in the DFT code, with the learned potential PET-MAD choosing the steps (76 atoms): 7,256 s on 16 vCPUs (AMD EPYC).", "rev-vdW-DF2 single points on 3 structures in the DFT code, with a search for lower electronic states, 2 runs (76 atoms): 147 to 169 s each on 16 vCPUs (AMD EPYC).", "RPBE single points on 3 structures in the DFT code, with a search for lower electronic states, 2 runs (76 atoms): 108 to 119 s each on 16 vCPUs (AMD EPYC).", "HSE06-D3(BJ) single points on 3 structures in the DFT code, with a search for lower electronic states (76 atoms): 42 s on one H200.", "search for open lines to the bond with the learned potential PET-MAD and D3(BJ) (76 atoms): 288 s on 16 vCPUs (Intel Xeon).", "r²SCAN+rVV10 search for a direct attack in the DFT code, with the learned potential PET-MAD choosing the steps, 3 runs (76 atoms): 480 to 1,456 s each on 16 vCPUs (AMD EPYC, Intel Xeon).", "search for an intact product with the learned potential PET-MAD and D3(BJ) (76 atoms): 169 s on 16 vCPUs (Intel Xeon).", "HSE06-D3(BJ) single point, with a search for lower electronic states (76 atoms): 971 s on 16 vCPUs (Intel Xeon).", "ωB97M-V single point, with a search for lower electronic states (76 atoms): 1,329 s on 16 vCPUs (Intel Xeon).", "HSE06-D3(BJ) single points on 3 structures in the DFT code, with a search for lower electronic states (76 atoms): 71 s on one H100."]}